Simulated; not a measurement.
{"formula": "MgGa2Se2S2", "space_group": "R-3m", "property": "point defect", "of": {"defect": "Zn on Ga's site"}, "method": {"name": "HSE06 supercell at one k-point, with the atoms held where r²SCAN+rVV10 left them after a search in PBEsol, and corrected for its size", "program": "VASP 6.6.1, with our DFT code for the band gap and the permittivities, and pydefect 0.10.1 for the correction", "known_error": "Only two deep acceptors' levels were checked, which were 0.06 and 0.13 eV deeper than measured; it binds localised holes less deeply than our study in r²SCAN, by up to 2 eV in the widest gaps."}, "notes": ["Charges from +1 to −1 were calculated, in a supercell of 49 atoms whose images lie 10.1 Å apart. There, at one mean-value k-point, away from Γ, VASP relaxed ten defect structures with PBEsol, and then, with r²SCAN+rVV10, the best at each charge that the defect held. A relaxation stops, often at its first step in the second functional, once it is predicted to gain under 4 meV more in the first or 8 meV in the second, and that gain is counted. One that runs out of steps may have up to 50 meV left. The size correction (after Kumagai and Oba) uses a static permittivity of 6.6 to 10.4 by axis.", "This Zn has no valence electron left to give once the defect's charge is −1, so at +1 the further holes are on the host's atoms. Only the nearest neighbours are listed, so longer bonds may be left out.", "The remaining notes are on the crystal's structure and ground state.", "The gap in r²SCAN+rVV10 is typically 20 to 30% too narrow, by our tests."], "values": {"host_band_gap_eV": 2.38, "stable_charges": [1, -1], "transition_levels": [{"charges": "+1/-1", "above_valence_band_eV": 0.74, "below_conduction_band_eV": 1.64}]}, "structure": {"cell": {"a": 3.806, "c": 37.604}, "sites": [["Mg", "3a", 0, 0, 0], ["Ga", "6c", 0, 0, 0.2401], ["Se", "6c", 0, 0, 0.1227], ["S", "6c", 0, 0, 0.2982]], "relaxed_in": "r²SCAN+rVV10", "starting_structure": "a calculated one, made by putting other elements into a structure from the Materials Project or the Crystallography Open Database and relaxing it with the learned potential PET-OMat"}, "ground_state": {"method": "r²SCAN+rVV10", "program": "our DFT code", "energy_above_hull_meV_per_atom": 0, "magnetic_order": "none"}, "notes_on_the_results": {"notes": ["VASP then ran HSE06 on four of the defect's structures and on the perfect cell, with the atoms held. Those are the states that were stable in r²SCAN or might become so, and the hybrid hasn't tested any other charge. The valence-band top is the perfect cell's highest level, moved by r²SCAN's step from its k-point to the true top, and the gap of 2.4 eV is HSE06's by our DFT code.", "As the Fermi level rises through the gap, the defect's charge goes from +1 to −1. (+1/−1) lies 0.74 eV above the valence-band top and 1.64 eV below the conduction-band bottom. It takes more than one electron at once (negative U), and there the charge 0 lies 0.38 eV higher.", "Counting from the valence-band top, the study from r²SCAN+rVV10's energies, in the same gap, has (+1/0) at 0.50 eV; (0/−1) at 0.66 eV. That study's energy at a charge of 0 isn't plain r²SCAN's, whose self-interaction tends to spread a carrier. The trapped hole's energy is taken from its orbital, as calculated in the same structure without that carrier.", "At a charge of −1, it has 1 S at 2.21 Å and 3 Se at 2.50 Å, where Ga had 1 S at 2.18 Å and 3 Se at 2.46 Å. At a charge of +1, it has 1 S at 2.34 Å and 3 Se at 2.45 Å, where Ga had 1 S at 2.18 Å and 3 Se at 2.46 Å, and lies 0.3 Å off the site, and 2 S atoms have moved 0.9 Å off their sites, and two S have formed a bond of 2.12 Å.", "With self-interaction taken out, the study in r²SCAN traps a hole 0.66 eV from the valence-band top, at a charge of 0. Methods can differ by half an eV or more on such a carrier, even on one structure."]}, "run_times": {"this_property": ["Our DFT code, r²SCAN single point, 2 runs (7 atoms): 6 s (100 k-points) and 8 s (256 k-points) on 4 vCPUs (AMD EPYC).", "Our DFT code, r²SCAN single point with band energies, 2 runs (7 atoms, 100 k-points): 6 s (bands at 3 k-points) and 10 s (bands at 59 k-points) on 4 vCPUs (AMD EPYC).", "Our DFT code, HSE06 single point with band energies (7 atoms, 100 k-points, bands at 2 k-points): 6.7 min on 16 vCPUs (AMD EPYC).", "Our DFT code, r²SCAN single point with band energies (7 atoms, 128 k-points, bands at 4 k-points): 10 s on 4 vCPUs (Intel Xeon).", "Our DFT code, r²SCAN DFPT Γ-point phonons, permittivity and Born charges with their ground state (7 atoms, 98 k-points, further k-points of its own for the field's response): 14 s on 16 vCPUs (AMD EPYC).", "pydefect, finite-size charge corrections, 18 runs: 2 to 3 s each on 4 vCPUs (AMD EPYC), summing to 40 s.", "Its runs, timed or not, include those on the perfect crystal, and the semilocal search for the defect's structures."]}}